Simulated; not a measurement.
{"formula": "Dy5Ru19P12", "space_group": "P-62m", "property": "relaxed structure and formation energy", "method": {"name": "r²SCAN", "program": "our DFT code", "known_error": "On compounds of trivalent lanthanides with 4f in the core in our tests, it missed measured volumes by 1.5% and five formation enthalpies by 0.1 eV per atom on average. Its competing phases and elements may have used any of our builds. Put on one zero, their energies agreed within 0.13 meV per atom in nine of ten, but about one magnetic run in fifty ended in another state."}, "notes": ["A learned potential took the relaxation's first steps, and DFT finished it. No distortion of lower symmetry was looked for, except any that an order of spins or orbitals brings, so the crystal may be unstable against one.", "The hull is built from a list of measured and predicted phases of these elements, in the same method. Most of those were relaxed by a learned potential and then loosely by DFT, which in a few left the potential's cell as it was.", "The states at the Fermi level are averaged over about 0.1 eV.", "A label such as Dy1 counts that element's sites, in the structure's order.", "Our list of phases has no other structure of this formula, so none was compared.", "Dy is calculated as trivalent, with its 4f electrons held in the core, so their moment and levels are left out. Its PAW file is pslibrary's, regenerated with an added f projector that was set by agreement with VASP.", "Holding 4f in the core leaves false steps in formation energy from one lanthanide to the next. The energy above the hull mostly cancels these steps. A frozen 4f shell overstates the lanthanides' contraction."], "structure": {"cell": {"a": 12.437, "c": 3.96}, "sites": [["Dy", "2c", "1/3", "2/3", 0], ["Dy", "3g", 0.1837, 0, 0.5], ["Ru", "1a", 0, 0, 0], ["Ru", "3f", 0.5548, 0, 0], ["Ru", "3g", 0.7172, 0, 0.5], ["Ru", "6j", 0.1851, 0.8078, 0], ["Ru", "6k", 0.1257, 0.4923, 0.5], ["P", "3f", 0.3731, 0, 0], ["P", "3f", 0.8151, 0, 0], ["P", "6k", 0.1716, 0.6944, 0.5]], "relaxed_in": "r²SCAN", "before_relaxation": {"source": "a calculated one from the Materials Project", "space_group": "P-62m", "cell": {"a": 12.437, "c": 3.965}, "sites": [["Dy", "2c", "1/3", "2/3", 0], ["Dy", "3g", 0.1836, 0, 0.5], ["Ru", "1a", 0, 0, 0], ["Ru", "3f", 0.5544, 0, 0], ["Ru", "3g", 0.7172, 0, 0.5], ["Ru", "6j", 0.1852, 0.8079, 0], ["Ru", "6k", 0.1259, 0.4926, 0.5], ["P", "3f", 0.3728, 0, 0], ["P", "3f", 0.8151, 0, 0], ["P", "6k", 0.1717, 0.6946, 0.5]]}}, "values": {"formation_energy_eV_per_atom": -0.948, "energy_above_hull_meV_per_atom": 0, "band_gap_eV": 0.0, "states_at_fermi_level_per_eV_per_atom": 0.42, "unenhanced_sommerfeld_coefficient_mJ_per_K2_per_mol_of_atoms": 0.99, "density_g_per_cm3": 9.72, "volume_Å3_per_atom": 14.74, "magnetic_order_without_4f_moments": "none", "dimensions_of_bonding": 3, "is_polar": false, "nearest_neighbours_Å": {"Ru–P": 2.26, "Dy–P": 2.96, "Dy–Ru": 3.02}, "neighbours": {"Dy1": "6 P at 2.96 Å and 9 Ru (6 at 3.11 and 3 at 3.12 Å) [DyP₆ trigonal prism]", "Dy2": "10 Ru at 3.02 to 3.34 Å and 6 P (4 at 3.03 and 2 at 3.08 Å) [DyP₆ trigonal prism; 2 more P at 3.73 Å]", "Ru1": "3 P at 2.30 Å and 6 Dy at 3.02 Å [RuP₃ trigonal plane]", "Ru2": "5 P (1 at 2.26 and 4 at 2.79 Å) and 8 Ru (2 at 2.82, 2 at 2.83 and 4 at 2.86 Å) [1 more P at 3.24 Å]", "Ru3": "4 P (2 at 2.29 and 2 at 2.32 Å), 6 Ru (4 at 2.81 and 2 at 2.83 Å) and 2 Dy at 3.09 Å [RuP₄ tetrahedron, angles 108 to 117°]", "Ru4": "4 P (1 at 2.35, 1 at 2.37 and 2 at 2.39 Å), 5 Ru (2 at 2.80, 2 at 2.81 and 1 at 2.82 Å) and 3 Dy (2 at 3.11 and 1 at 3.12 Å) [RuP₄ tetrahedron, angles 104 to 117°]", "Ru5": "4 P (1 at 2.28, 1 at 2.34 and 2 at 2.50 Å), 5 Ru (1 at 2.71, 2 at 2.80 and 2 at 2.86 Å) and 3 Dy (2 at 3.11 and 1 at 3.34 Å) [RuP₄ tetrahedron, angles 105 to 113°]", "P1": "7 Ru (1 at 2.26, 2 at 2.37 and 4 at 2.50 Å) and 2 Dy at 3.08 Å", "P2": "5 Ru (1 at 2.30, 2 at 2.32 and 2 at 2.35 Å) and 4 Dy at 3.03 Å", "P3": "7 Ru (5 at 2.28 to 2.39 and 2 at 2.79 Å) and 2 Dy at 2.96 Å"}, "shortest_distances_of_other_pairs_Å": {"Dy–Dy": 3.96}, "lowest_mixture_of_other_formulas": [{"formula": "Dy2Ru12P7", "space_group": "P-6", "share_of_atoms": 0.817, "formation_energy_eV_per_atom": -0.834, "structure_is_by_analogy": true}, {"formula": "DyP", "space_group": "Fm-3m", "share_of_atoms": 0.122, "formation_energy_eV_per_atom": -1.877, "structure_is_from": "the Materials Project"}, {"formula": "Ru", "share_of_atoms": 0.061}], "energy_above_that_mixture_meV_per_atom": -37}, "notes_on_the_results": {"notes": ["Through its 6 P, Dy1 shares faces with 2 Dy, edges with 12 Ru, and corners with 18 Ru. Through its 6 P, Dy2 shares faces with 2 Dy, edges with 2 Dy and 10 Ru, and corners with 4 Dy (Dy–P–Dy 135°) and 14 Ru. Through its 3 to 5 P, each Ru shares edges with 2 to 6 Dy and 0 to 10 Ru, and corners with 0 to 8 Dy and 8 to 14 Ru (Ru–P–Ru 105 to 147°).", "The formation energy is relative to hcp Dy (taken without spin, though weak 5d moments would lower that metal by about 20 meV per atom in r²SCAN with 4f frozen), hcp Ru and black P (measured enthalpies usually start from red P or else from white P, which lies higher).", "The relaxed crystal is itself among the listed phases, one from the Materials Project, and the Materials Project or the COD lists a sample in its space group.", "No lower state came from starting with parallel or opposed spins."]}, "run_times": {"relaxation_and_ground_state": ["The learned potential PET-OMat, first guess at the structure, which DFT may not use (36 atoms): 17 s on 4 vCPUs (AMD EPYC).", "Our DFT code, r²SCAN single point, 2 runs (36 atoms): 58 s (81 k-points, light settings) and 1.9 min (24 k-points, spin-polarised) on 4 vCPUs (Intel Xeon).", "Our DFT code, r²SCAN single point, 8 runs: from 15 s (36 atoms, 90 k-points, light settings) to 1.8 min (72 atoms, 45 k-points, spin-polarised, light settings) on 16 vCPUs, summing to 6.5 min.", "Our DFT code, r²SCAN relaxation (36 atoms, 90 k-points, 5 steps): 36 s on 16 vCPUs (AMD EPYC).", "Our DFT code, r²SCAN single point with band energies (36 atoms, 160 k-points, bands at 76 k-points): 76 s on 16 vCPUs (AMD EPYC).", "Together these used 2.5 vCPU-hours."]}}